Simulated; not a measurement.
{"series": "Reduction of Sn(IV) with 1 × L, at a net charge of 0, to Sn(II), with a proton for each electron", "what_changes": "the ligand L", "about": "These values are gathered from the members' own records, and the series may have further members that aren't given here. A pair of members is compared in the methods that have both. The methods disagree on it if two put it in opposite orders, each by more than any stated margin, and it's otherwise too close to tell if one is within that margin. Signs are counted likewise. A percentage is null where the mean size is within the margin. Agreement between methods doesn't show that they're right.", "quantities": [{"quantity": "standard potential against the hydrogen electrode, in V, with 12 outer waters", "methods_and_checks": ["Single points in def2-TZVPD and SMD water, with any CCSD(T) in a local approximation (DLPNO) and near its basis limit, on B3LYP-D4's structures and vibrations of the lowest forms that a learned potential proposed, at 25 °C. Any CCSD(T) has ωB97M-V's outer waters. All methods share their arrangements, which scatter by about 6 kJ/mol a solute, so small differences between members may be chance. Against 76 potentials that were measured, or follow from measured constants, ωB97M-V's values with 12 outer waters were 0.20 V off on average (34% of their mean size), with a mean error of +0.12. The other methods' average misses were: PBE0-D3(BJ) 0.19, r²SCAN-D4 0.31, CCSD(T) 0.08 (on 12). Between like-charged cases that differ only in the ion or the ligand, the 104 changes were off by 35% of their measured mean size, and 96% of the 83 of 0.2 V or more had the right sign. Within one oxidation state, the 46 changes were off by 14% of their measured mean size, and 100% of the 35 of 0.2 V or more had the right sign. The check of ωB97M-V, whose marks were 0.3 V, 50% and 85%, was passed."], "members": [{"member": "catecholate", "note": "[Sn(C₆H₄O₂)(OH)₂(H₂O)₂] + 2 H⁺ + 2 e⁻ ⇌ [Sn(C₆H₄O₂)(H₂O)₂] + 2 H₂O.", "ωB97M-V": 0.09, "PBE0-D3(BJ)": 0.18, "r²SCAN-D4": 0.0, "CCSD(T)": 0.05}, {"member": "chloride", "note": "[SnCl(OH)₃(H₂O)₂] + 2 H⁺ + 2 e⁻ ⇌ [SnCl(OH)(H₂O)₂] + 2 H₂O.", "ωB97M-V": 0.11, "PBE0-D3(BJ)": 0.18, "r²SCAN-D4": 0.01, "CCSD(T)": 0.07}, {"member": "fluoride", "note": "[SnF(OH)₃(H₂O)₂] + 2 H⁺ + 2 e⁻ ⇌ [SnF(OH)(H₂O)₂] + 2 H₂O.", "ωB97M-V": 0.15, "PBE0-D3(BJ)": 0.23, "r²SCAN-D4": 0.06, "CCSD(T)": 0.1}, {"member": "oxalate", "note": "[Sn(C₂O₄)(OH)₂(H₂O)₂] + 2 H⁺ + 2 e⁻ ⇌ [Sn(C₂O₄)(H₂O)₂] + 2 H₂O.", "ωB97M-V": 0.16, "PBE0-D3(BJ)": 0.25, "r²SCAN-D4": 0.07, "CCSD(T)": 0.1}, {"member": "phosphate", "note": "[Sn(H₂PO₄)(OH)₃(H₂O)₂] + 2 H⁺ + 2 e⁻ ⇌ [Sn(HPO₄)(H₂O)₃] + 2 H₂O.", "ωB97M-V": 0.15, "PBE0-D3(BJ)": 0.3, "r²SCAN-D4": 0.11, "CCSD(T)": 0.07}], "agreement": {"margin": 0.05, "all methods": {"on_each_member's_sign": {"agree": 3, "disagree": 0, "too_close_to_tell": 2}, "on_each_pair's_order": {"agree": 0, "disagree": 0, "too_close_to_tell": 10}}, "PBE0-D3(BJ) against ωB97M-V": {"on_each_member's_sign": {"agree": 5, "disagree": 0}, "on_each_pair's_order": {"agree": 2, "disagree": 0, "too_close_to_tell": 8}, "mean_difference": 0.096, "mean_absolute_difference_as_percent_of_the_mean_size": 72.7, "mean_absolute_difference_in_changes_between_members_as_percent_of_their_mean_size": null}, "r²SCAN-D4 against ωB97M-V": {"on_each_member's_sign": {"agree": 3, "disagree": 0, "too_close_to_tell": 2}, "on_each_pair's_order": {"agree": 3, "disagree": 0, "too_close_to_tell": 7}, "mean_difference": -0.082, "mean_absolute_difference_as_percent_of_the_mean_size": 62.1, "mean_absolute_difference_in_changes_between_members_as_percent_of_their_mean_size": null}, "CCSD(T) against ωB97M-V": {"on_each_member's_sign": {"agree": 4, "disagree": 0, "too_close_to_tell": 1}, "on_each_pair's_order": {"agree": 0, "disagree": 0, "too_close_to_tell": 10}, "mean_difference": -0.054, "mean_absolute_difference_as_percent_of_the_mean_size": 40.9, "mean_absolute_difference_in_changes_between_members_as_percent_of_their_mean_size": null}}}, {"quantity": "standard potential against the hydrogen electrode, in V, with no outer waters", "methods_and_checks": ["Single points in def2-TZVPD and SMD water, with any CCSD(T) in a local approximation (DLPNO) and near its basis limit, on B3LYP-D4's structures and vibrations of the lowest forms that a learned potential proposed, at 25 °C. Each species' form was chosen by ωB97M-V, allowing for outer waters, and so needn't be its lowest without them, or in another method. Against 76 potentials that were measured, or follow from measured constants, ωB97M-V's values with no outer waters were 0.47 V off on average (83% of their mean size), with a mean error of +0.43. The other methods' average misses were: PBE0-D3(BJ) 0.36, r²SCAN-D4 0.27, LC-ωPBE-D3(BJ) 0.44, CCSD(T) 0.29 (on 12). Between like-charged cases that differ only in the ion or the ligand, the 104 changes were off by 29% of their measured mean size, and 99% of the 83 of 0.2 V or more had the right sign. Within one oxidation state, the 46 changes were off by 18% of their measured mean size, and 100% of the 35 of 0.2 V or more had the right sign. The check of ωB97M-V, whose marks were 0.3 V, 50% and 85%, was missed."], "members": [{"member": "catecholate", "note": "[Sn(C₆H₄O₂)(OH)₂(H₂O)₂] + 2 H⁺ + 2 e⁻ ⇌ [Sn(C₆H₄O₂)(H₂O)₂] + 2 H₂O.", "ωB97M-V": 0.32, "PBE0-D3(BJ)": 0.39, "r²SCAN-D4": 0.22, "LC-ωPBE-D3(BJ)": 0.23, "CCSD(T)": 0.28}, {"member": "chloride", "note": "[SnCl(OH)₃(H₂O)₂] + 2 H⁺ + 2 e⁻ ⇌ [SnCl(OH)(H₂O)₂] + 2 H₂O.", "ωB97M-V": 0.33, "PBE0-D3(BJ)": 0.4, "r²SCAN-D4": 0.23, "LC-ωPBE-D3(BJ)": 0.23, "CCSD(T)": 0.29}, {"member": "fluoride", "note": "[SnF(OH)₃(H₂O)₂] + 2 H⁺ + 2 e⁻ ⇌ [SnF(OH)(H₂O)₂] + 2 H₂O.", "ωB97M-V": 0.3, "PBE0-D3(BJ)": 0.36, "r²SCAN-D4": 0.2, "LC-ωPBE-D3(BJ)": 0.21, "CCSD(T)": 0.25}, {"member": "oxalate", "note": "[Sn(C₂O₄)(OH)₂(H₂O)₂] + 2 H⁺ + 2 e⁻ ⇌ [Sn(C₂O₄)(H₂O)₂] + 2 H₂O.", "ωB97M-V": 0.42, "PBE0-D3(BJ)": 0.48, "r²SCAN-D4": 0.3, "LC-ωPBE-D3(BJ)": 0.32, "CCSD(T)": 0.36}, {"member": "phosphate", "note": "[Sn(H₂PO₄)(OH)₃(H₂O)₂] + 2 H⁺ + 2 e⁻ ⇌ [Sn(HPO₄)(H₂O)₃] + 2 H₂O.", "ωB97M-V": 0.36, "PBE0-D3(BJ)": 0.42, "r²SCAN-D4": 0.26, "LC-ωPBE-D3(BJ)": 0.26, "CCSD(T)": 0.28}], "agreement": {"margin": 0.05, "all methods": {"on_each_member's_sign": {"agree": 5, "disagree": 0}, "on_each_pair's_order": {"agree": 3, "disagree": 0, "too_close_to_tell": 7}}, "PBE0-D3(BJ) against ωB97M-V": {"on_each_member's_sign": {"agree": 5, "disagree": 0}, "on_each_pair's_order": {"agree": 5, "disagree": 0, "too_close_to_tell": 5}, "mean_difference": 0.064, "mean_absolute_difference_as_percent_of_the_mean_size": 18.5, "mean_absolute_difference_in_changes_between_members_as_percent_of_their_mean_size": 10.7}, "r²SCAN-D4 against ωB97M-V": {"on_each_member's_sign": {"agree": 5, "disagree": 0}, "on_each_pair's_order": {"agree": 4, "disagree": 0, "too_close_to_tell": 6}, "mean_difference": -0.104, "mean_absolute_difference_as_percent_of_the_mean_size": 30.1, "mean_absolute_difference_in_changes_between_members_as_percent_of_their_mean_size": 14.3}, "LC-ωPBE-D3(BJ) against ωB97M-V": {"on_each_member's_sign": {"agree": 5, "disagree": 0}, "on_each_pair's_order": {"agree": 4, "disagree": 0, "too_close_to_tell": 6}, "mean_difference": -0.096, "mean_absolute_difference_as_percent_of_the_mean_size": 27.7, "mean_absolute_difference_in_changes_between_members_as_percent_of_their_mean_size": 10.7}, "CCSD(T) against ωB97M-V": {"on_each_member's_sign": {"agree": 5, "disagree": 0}, "on_each_pair's_order": {"agree": 4, "disagree": 0, "too_close_to_tell": 6}, "mean_difference": -0.054, "mean_absolute_difference_as_percent_of_the_mean_size": 15.6, "mean_absolute_difference_in_changes_between_members_as_percent_of_their_mean_size": 35.7}}}]}